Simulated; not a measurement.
{"property": "core-level binding energies and their shifts (XPS)", "surface": "Si(111), with one CH₃ on each top Si atom", "species": "XeF2 (xenon difluoride), after a reaction on the surface. It is split into Xe (with no bond to the surface), CH3F (with CH3 from the slab, with no bond to the surface) and F (bonded to the surface's Si). Within the adsorbate 2 Xe–F bonds opened. Within the slab 1 Si–C bond opened.", "structure_from": "r²SCAN+rVV10 in our DFT code relaxed it, after a search with a learned potential. That search was for the whole adsorbate and met this product on the way, so other products may lie lower, and the barrier to it wasn't calculated. In that functional it lies at -4.73 eV from the clean slab and the free adsorbate.", "series": ["Core levels of the products of the adsorption of fluorinating gases on Si(111), with one CH₃ on each top Si atom, changing the gas", "Core levels of the products of the adsorption of XeF2 on Si(111), changing how the surface is ended"], "slab": "The slab was cut from the bulk crystal, with 3 bilayers and an H-capped back. The lowest bilayer and its H are held. Here its cell has 54 Si, 36 H, 9 C, Xe and 2 F in all, on 1.15 nm², which makes 0.87 of the added species per nm².", "definition": "A binding energy is the energy that takes one electron out of that atom's core shell, with the other electrons relaxed and the nuclei held, as in the main line of an X-ray photoelectron spectrum (XPS). It counts from the clean face's vacuum level, with the substrate's own lines held where they are on the clean face, as spectra are aligned in practice. A measured spectrum counts from the sample's Fermi level, and so lies several eV lower, so it's the distances between the lines here, the substrate's included, that compare with one. A shift is this line less the other, so that a positive one is a higher binding energy. Its initial-state part is the change in the depth of the shell's Kohn–Sham level without a hole, and its final-state part is the rest, which is negative where the hole is better screened. Satellites, multiplets and vibrations are left out.", "method": "Plane-wave PAW DFT in VASP 6.6.1, in r²SCAN, HSE06 and PBEsol, all on that one structure, with a cutoff of 450 eV, real-space projectors, Gaussian smearing of 0.05 eV, a shifted 2×2 mesh, and the Coulomb kernel cut off across the vacuum. The PAW files are Si_GW, H, C, Xe_GW and F. Each energy is the difference of two self-consistent total energies, with and without the hole (ΔSCF). The hole is spherical and has no spin, and the rest of the core is frozen. The runs have no spin. The electron leaves the slab. Our own classical correction turns the thin slab, with a hole in every cell, into a thick solid with one hole. It treats the hole as a charge in a layered dielectric (after Komsa and Pasquarello, Phys. Rev. Lett. 110, 095505, 2013), whose permittivity is the slab's own answer to a field in r²SCAN. With a hole the bands' fillings are held, with few or no empty bands, so VASP's warnings of too few bands and of their order are expected. The energy is minimised until a step gains under 3 meV, or for at most 16 steps (twice, if those still gain over 30), in PBEsol from the ground state's orbitals, and then in each other functional from the last one's. That aims at the state which grows out of the ground state, though where the hole pulls an empty level down, electrons can drift into it. HSE06 took one point of that mesh, plus r²SCAN's change from there to the whole mesh. Charges are Bader's, from critic2, and count the hole's own. They're only a rough guide to a shift, since a hole makes its atom's basin swell, and the border between two atoms of one element moves easily. So a species' gain of Bader electrons overstates what the hole draws from the slab, most of all where its atom is bonded to the surface. A bond here is a distance within about 0.4 Å of the sum of two covalent radii.", "scale": "The calculation gives only differences, so each functional is made to match one measured line of each element, which no shift depends on: F 1s at 694.31 eV in HF gas (as given by Beach, 1985); Xe 3d5/2 at 676.7 eV in Xe gas (as given by Schippers et al., 2014); Si 2p3/2 at 107.1 eV in SiH4 gas (our estimate from the 107.3 eV that Ozaki et al., 2016 give for Si 2p, which we take for the doublet's centre); C 1s at 290.84 eV in CH4 gas (as given by Wang and Chong, 2025).", "known_errors": "Our lab check was on bare and ended faces of Si, Ge, diamond and SiC, small organic molecules on Si and Ge, and bare III–V faces. r²SCAN missed 31 measured shifts between two lines of one element in one sample by 0.12 eV on average, or 25% of their mean size (HSE06 by 0.12 eV and PBEsol by 0.14 eV), and by 0.6 at most, and had the right sign in 24 of the 25 of 0.2 eV or more. It missed 6 distances between lines of unlike elements by 0.17 eV on average, or 0.06% (HSE06 by 0.16 eV and PBEsol by 0.24 eV), and by 0.3 at most. In a change of those from one species or surface to another it missed by 0.23 eV, or 25% of the changes' mean size. That met our own marks. It had no case like this one, with such a species on this sort of substrate, so these values' errors may be larger. On the molecules by which we chose the PAW files, r²SCAN's shifts differed on average from those of all-electron PySCF, whose whole core relaxes, by 0.03 eV for F (3%; 8 molecules; 0.01 eV in the final-state part alone), 0.04 eV for Xe (1%; 2 molecules; 0.05 eV in the final-state part alone), 0.18 eV for Si (7%; 6 molecules; 0.11 eV in the final-state part alone) and 0.05 eV for C (1%; 10 molecules; 0.03 eV in the final-state part alone). In tests on a few insulators and semiconductors, a line moved by 0.03 eV on average and 0.16 at most with the holes twice as far apart, at the same coverage (21 holes, in PBEsol); by 0.03 eV on average and 0.10 at most with a thicker slab (9 holes, in PBEsol); by 0.01 eV on average and 0.08 at most with a finer k-mesh (15 holes, in PBEsol); by 0.03 eV on average and 0.13 at most with a cutoff of 600 eV and exact projectors (9 holes, in r²SCAN). No shift of a surface species from a free molecule was checked against measurements, and such a one also has the error of the face's vacuum level. The lines are for this coverage, and include the field of the species in the other cells. In three PBEsol tests outside metals, a quarter of the coverage moved a line by 0.14 to 0.37 eV, or 14 to 27% of the species' change to the vacuum level. A line also depends on its structure: bonds 0.02 Å shorter moved one molecule's Hf 4f by 0.22 eV.", "substrate": {"about": "Its own lines are of a hole on one atom near the clean slab's middle, which is only 5 Å under its outermost atoms, moved by their initial-state shifts to the mean of that element's atoms there.", "binding_energy_eV": {"Si 2p3/2": {"r²SCAN": 103.05, "HSE06": 103.15, "PBEsol": 103.2}}, "electronic_permittivity_in_the_slab's_middle_in_r²SCAN": 10.7, "change_of_the_vacuum_level_from_the_clean_face's_in_r²SCAN_eV": 0.05}, "lines": [{"line": "F 1s", "atom": "F1", "which_is": "F, bonded to Si of the surface", "atoms_like_it_with_itself": 1, "bond_lengths_ang": {"surface Si": [1.64]}, "height_over_the_clean_face's_outermost_heavy_atom_ang": -0.4, "binding_energy_eV": {"r²SCAN": 689.49, "HSE06": 689.39, "PBEsol": 689.41}, "shifts": [{"from": "free XeF2's F bonded to Xe", "eV": {"r²SCAN": -1.86, "HSE06": -1.83, "PBEsol": -2.05}, "initial-state_part_in_r²SCAN_eV": -0.46, "final-state_part_in_r²SCAN_eV": -1.4}], "in_r²SCAN": {"bader_charge_without_and_with_the_hole_e": [-0.89, -0.08], "species'_gain_of_bader_electrons_with_the_hole": 0.19, "correction_for_the_hole's_images_already_included_eV": 2.68}}, {"line": "Xe 3d5/2", "atom": "Xe2", "which_is": "Xe (which has no bond to the surface)", "atoms_like_it_with_itself": 1, "height_over_the_clean_face's_outermost_heavy_atom_ang": 3.0, "binding_energy_eV": {"r²SCAN": 675.32, "HSE06": 675.3, "PBEsol": 675.28}, "shifts": [{"from": "free XeF2's Xe bonded to 2 F", "eV": {"r²SCAN": -4.3, "HSE06": -4.53, "PBEsol": -4.2}, "initial-state_part_in_r²SCAN_eV": -3.28, "final-state_part_in_r²SCAN_eV": -1.02}], "in_r²SCAN": {"bader_charge_without_and_with_the_hole_e": [0.01, 0.97], "species'_gain_of_bader_electrons_with_the_hole": 0.05, "correction_for_the_hole's_images_already_included_eV": 3.5}}, {"line": "F 1s", "atom": "F3", "which_is": "F, bonded to C of the surface", "atoms_like_it_with_itself": 1, "bond_lengths_ang": {"surface C": [1.39]}, "height_over_the_clean_face's_outermost_heavy_atom_ang": 2.6, "binding_energy_eV": {"r²SCAN": 691.35, "HSE06": 691.31, "PBEsol": 691.41}, "shifts": [{"from": "free XeF2's F bonded to Xe", "eV": {"r²SCAN": 0.01, "HSE06": 0.09, "PBEsol": -0.05}, "initial-state_part_in_r²SCAN_eV": -0.13, "final-state_part_in_r²SCAN_eV": 0.14}], "in_r²SCAN": {"bader_charge_without_and_with_the_hole_e": [-0.67, 0.07], "species'_gain_of_bader_electrons_with_the_hole": 0.26, "correction_for_the_hole's_images_already_included_eV": 3.44}}, {"line": "Si 2p3/2", "atom": "Si4", "which_is": "surface Si bonded to 3 Si, and to F of the species", "atoms_like_it_with_itself": 1, "bond_lengths_ang": {"Si": [2.35, 2.35, 2.35], "species F": [1.64]}, "height_over_the_clean_face's_outermost_heavy_atom_ang": -2.0, "binding_energy_eV": {"r²SCAN": 104.22, "HSE06": 104.32, "PBEsol": 104.25}, "shifts": [{"from": "the substrate's own line", "eV": {"r²SCAN": 1.18, "HSE06": 1.18, "PBEsol": 1.05}, "initial-state_part_in_r²SCAN_eV": 0.81, "final-state_part_in_r²SCAN_eV": 0.37}], "in_r²SCAN": {"bader_charge_without_and_with_the_hole_e": [0.58, -0.36], "correction_for_the_hole's_images_already_included_eV": 2.52}}, {"line": "C 1s", "atom": "C5", "which_is": "surface C bonded to 3 H, and to F of the species", "atoms_like_it_with_itself": 1, "bond_lengths_ang": {"H": [1.09, 1.09, 1.09], "species F": [1.39]}, "height_over_the_clean_face's_outermost_heavy_atom_ang": 3.1, "doubt": "Its energy was slow to settle, probably as electrons drifted into a level that the hole pulls down. So every functional's value may include some or all of that transfer, and a measured line may be split, or lie higher. ", "binding_energy_eV": {"r²SCAN": 292.03, "HSE06": 292.08, "PBEsol": 291.93}, "in_r²SCAN": {"bader_charge_without_and_with_the_hole_e": [0.5, -0.47], "correction_for_the_hole's_images_already_included_eV": 3.48}}], "agreement_of_the_functionals": {"shifts_whose_sign_they_agree_on": 3, "shifts_whose_sign_they_disagree_on": 0, "other_shifts_within_0.1_eV_of_zero_in_one_or_more": 1, "their_mean_span": "0.21 eV, or 11% of the shifts' mean size"}, "clean_face's_top_atoms'_binding_energies_in_r²SCAN_eV": ["C bonded to 3 H and Si, 0.0 Å deep: 288.08", "Si bonded to C and 3 Si, 1.9 Å deep: 103.33", "Si bonded to 4 Si, 2.7 Å deep: 102.95"], "structure": {"about": "In Å, with z along the outward normal. The atoms with lines are numbered, and the rest of the species and the slab's nearest atoms follow.", "cell_ang": [[11.531, 0.0, 0.0], [-5.766, 9.986, 0.0], [0.0, 0.0, 25.0]], "atoms": ["F1 0.00 0.00 0.00", "Xe2 0.61 0.75 3.31", "F3 0.06 -4.46 3.00", "Si4 0.00 0.01 -1.64", "C5 0.22 -3.15 3.46", "H -0.39 -2.49 2.84", "H 1.27 -2.88 3.38", "H -0.11 -3.11 4.50", "Si 1.94 1.14 -2.35", "Si -1.93 1.14 -2.36", "Si 0.01 -2.22 -2.37", "H 0.42 -5.73 0.78", "H 0.89 -3.58 0.70", "H -1.30 -4.06 0.77", "H -1.46 -2.30 0.68", "H 2.77 -0.07 0.71", "H -1.32 2.46 0.72", "H 2.03 -2.24 0.70", "H -3.03 -0.66 0.72", "H 0.91 3.06 0.72", "H -1.02 -6.74 0.75", "H 2.61 -3.91 0.79", "C 1.87 -3.26 0.34", "C 0.00 -6.65 0.37", "C -1.89 -3.25 0.35"]}, "run_times": ["the ground state of a slab in VASP, in PBEsol and then r²SCAN, with its answer to a field (102 atoms): 538 s on 16 vCPUs (AMD EPYC).", "the ground state of a slab in VASP, in PBEsol and then r²SCAN and then HSE06 (102 atoms): 622 s on 16 vCPUs (AMD EPYC).", "a core hole of a slab in VASP, in PBEsol and then r²SCAN, 5 runs (102 atoms): 215 to 440 s each on 16 vCPUs (AMD EPYC, Intel Xeon).", "a core hole of a slab in VASP, in PBEsol and then r²SCAN and then HSE06, 5 runs (102 atoms): 313 to 550 s each on 16 vCPUs (AMD EPYC, Intel Xeon)."]}